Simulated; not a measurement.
{"formula": "Zn3GaRhO6", "space_group": "R3m", "property": "dielectric response", "method": {"name": "r²SCAN perturbation theory, at 0 K", "program": "dft", "known_error": "In our tests against measurements, in r²SCAN, electronic permittivities over 5, in transition metals' compounds, were typically 16% too high (12 crystals), and static ones under 20 in those compounds were 13% off (10, mostly measured at room temperature)."}, "notes": ["In our tests on crystals that have gaps under 1.5 eV and no Pb or Bi, the electronic permittivity was up to 40% off.", "The indices and the reflectance, at normal incidence, hold well below the gap and above the vibrations, and the polarisability is by Clausius and Mossotti's relation. A single permittivity is a mean over directions, and the single index and the reflectance follow from the mean electronic permittivity. The principal indices are listed lowest first, and the birefringence is their spread.", "Tensors have x along a and y in the plane of a and b, and a Born tensor is that of the atom at its site's listed position, with a row for each direction of the field. An element's sites are numbered in the structure's order.", "The listed frequencies are harmonic, at Γ and transverse, with each degenerate set given once. Stability away from Γ wasn't calculated.", "The static permittivity is for a cell that keeps its shape, so it leaves out any part from a piezoelectric strain.", "The remaining notes are on the crystal's structure and ground state.", "The gap of an oxide of Zn, Cd, In or tetravalent Sn in r²SCAN is often half the real one."], "caution": "Some of these results are doubtful; see the notes after them.", "structure": {"cell": {"a": 3.224, "c": 41.029}, "sites": [["Zn", "3a", 0, 0, 0], ["Zn", "3a", 0, 0, 0.1286], ["Zn", "3a", 0, 0, 0.5258], ["Ga", "3a", 0, 0, 0.3976], ["Rh", "3a", 0, 0, 0.2629], ["O", "3a", 0, 0, 0.0644], ["O", "3a", 0, 0, 0.1766], ["O", "3a", 0, 0, 0.3493], ["O", "3a", 0, 0, 0.4461], ["O", "3a", 0, 0, 0.5735], ["O", "3a", 0, 0, 0.9524]], "relaxed_in": "r²SCAN", "starting_structure": "a calculated one, made by putting other elements into a structure from the Materials Project or the Crystallography Open Database and relaxing it with the learned potential PET-OMat"}, "values": {"static_permittivity": 10.0, "electronic_permittivity": 5.05, "ionic_permittivity": 4.95, "refractive_index": 2.25, "principal_refractive_indices": [2.092, 2.322, 2.322], "birefringence": 0.229, "reflectance_below_the_gap": 0.148, "electronic_polarisability_Å3_per_formula_unit": 16.9, "static_permittivity_tensor": [[9.73, 0, 0], [0, 9.73, 0], [0, 0, 10.5]], "electronic_permittivity_tensor": [[5.39, 0, 0], [0, 5.39, 0], [0, 0, 4.38]], "born_charges_e": [{"site": "Zn1", "mean": 2.12, "tensor": [[1.98, 0, 0], [0, 1.98, 0], [0, 0, 2.4]]}, {"site": "Zn2", "mean": 2.15, "tensor": [[2.01, 0, 0], [0, 2.01, 0], [0, 0, 2.44]]}, {"site": "Zn3", "mean": 2.09, "tensor": [[2.05, 0, 0], [0, 2.05, 0], [0, 0, 2.18]]}, {"site": "Ga", "mean": 3.13, "tensor": [[2.83, 0, 0], [0, 2.83, 0], [0, 0, 3.72]]}, {"site": "Rh", "mean": 2.56, "tensor": [[3.48, 0, 0], [0, 3.48, 0], [0, 0, 0.74]]}, {"site": "O1", "mean": -2.15, "tensor": [[-2.25, 0, 0], [0, -2.25, 0], [0, 0, -1.94]]}, {"site": "O2", "mean": -2.1, "tensor": [[-2.07, 0, 0], [0, -2.07, 0], [0, 0, -2.15]]}, {"site": "O3", "mean": -2.11, "tensor": [[-2.0, 0, 0], [0, -2.0, 0], [0, 0, -2.31]]}, {"site": "O4", "mean": -2.12, "tensor": [[-2.0, 0, 0], [0, -2.0, 0], [0, 0, -2.38]]}, {"site": "O5", "mean": -1.79, "tensor": [[-2.01, 0, 0], [0, -2.01, 0], [0, 0, -1.34]]}, {"site": "O6", "mean": -1.8, "tensor": [[-2.02, 0, 0], [0, -2.02, 0], [0, 0, -1.35]]}], "infrared_active_frequencies_cm-1": [51, 65, 97, 144, 146, 163, 242, 254, 366, 407, 436, 441, 468, 497, 499, 562, 573, 621, 638, 642], "permittivity_that_each_adds": [0.35, 0.0, 0.0, 0.01, 0.06, 0.04, 0.49, 0.11, 1.09, 0.85, 0.7, 0.23, 0.01, 0.54, 0.25, 0.0, 0.01, 0.0, 0.2, 0.01], "other_optical_frequencies_cm-1": [], "highest_polar_longitudinal_frequency_cm-1": 673}, "ground_state": {"method": "r²SCAN", "program": "dft", "energy_above_hull_meV_per_atom": 32, "magnetic_order": "none"}, "notes_on_the_results": {"notes": ["The k-mesh may be coarse for the vibrations. It wasn't refined further, since a small error in their forces would change the static permittivity by under 4%.", "The least direct gap is only 0.89 eV in r²SCAN, whose gaps are usually too narrow, so the electronic permittivity and the figures that grow with it may be too large. In our tests r²SCAN's ε∞ was 7% above measurement in GaAs, but 29% in Cu₂O, whose band edge has d states.", "Of the 4.95 that the ions add to the mean permittivity, 1.09 comes from the vibration at 366 cm⁻¹ (kinetic energy 65% O and 29% Ga), 0.85 from that at 407 cm⁻¹ (83% O and 17% Zn) and 0.70 from that at 436 cm⁻¹ (87% O and 12% Zn). The lowest vibration that adds 0.1 or more is at 51 cm⁻¹ (47% Rh, 20% Zn, 20% O and 13% Ga), and adds 0.35. The polar vibrations' mean frequency, weighted by what each adds and taken over inverse squares, is 168 cm⁻¹.", "The lowest optical vibration's kinetic energy is 47% Rh, 20% Zn, 20% O and 13% Ga, and the highest one's 88% O."]}, "run_times": {"this_property": ["r²SCAN DFPT Γ-point phonons, permittivity and Born charges with their ground state (11 atoms, 200 k-points, further k-points of its own for the field's response): 44 s on 16 vCPUs (AMD EPYC)."]}}